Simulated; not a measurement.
{"formula": "FeTi2S4", "space_group": "C2/m", "property": "relaxed structure and formation energy", "method": {"name": "r²SCAN", "program": "dft", "known_error": "On magnetic metals in our tests, it missed measured formation enthalpies by 0.08 eV per atom and volumes by 2% on average. Its competing phases and elements may have used any of our builds. Put on one zero, their energies agreed within 0.13 meV per atom in nine of ten, but about one magnetic run in fifty ended in another state."}, "notes": ["A learned potential took the relaxation's first steps, and DFT finished it. No distortion of lower symmetry was looked for, except any that an order of spins or orbitals brings, so the crystal may be unstable against one.", "The hull is built from a list of measured and predicted phases of these elements, in the same method. Most of those were relaxed by a learned potential and then loosely by DFT, which in a few left the potential's cell as it was.", "In our tests the cohesive energies of 22 transition metals missed by 0.4 eV per atom on average, and a compound carries its elements' errors in proportion.", "The states at the Fermi level are averaged over about 0.1 eV.", "A label such as S1 counts that element's sites, in the structure's order.", "Our list of phases has no other structure of this formula, so none was compared.", "Without a U, r²SCAN can turn an insulating sulfide or selenide with moments into a metal, as r²SCAN did GaV₄S₈ in our tests, though most such metals had no gap in HSE06 either.", "r²SCAN can give a metal moments that are too large, or that the real one lacks, and can choose the wrong order.", "r²SCAN puts the magnetic metals Cr, Fe and Co too low in energy beside many of their compounds, so this crystal's energy above the hull may be too high."], "structure": {"cell": {"a": 12.979, "b": 3.441, "c": 5.982, "beta": 117.46}, "sites": [["Fe", "2a", 0, 0, 0], ["Ti", "4i", 0.2554, 0, 0.2391], ["S", "4i", 0.1208, 0, 0.7928], ["S", "4i", 0.3706, 0, 0.7071]], "relaxed_in": "r²SCAN", "before_relaxation": {"source": "a calculated one from the Materials Project", "space_group": "C2/m", "cell": {"a": 12.851, "b": 3.362, "c": 5.908, "beta": 116.87}, "sites": [["Fe", "2a", 0, 0, 0], ["Ti", "4i", 0.2551, 0, 0.2449], ["S", "4i", 0.1186, 0, 0.7935], ["S", "4i", 0.3764, 0, 0.709]]}}, "values": {"formation_energy_eV_per_atom": -1.328, "energy_above_hull_meV_per_atom": 2, "cohesive_energy_eV_per_atom": 5.02, "band_gap_eV": 0.0, "states_at_fermi_level_per_eV_per_atom": 0.39, "unenhanced_sommerfeld_coefficient_mJ_per_K2_per_mol_of_atoms": 0.92, "density_g_per_cm3": 3.92, "volume_Å3_per_atom": 16.93, "magnetic_order": "ferrimagnetic", "kind_of_order_is_decided_in_this_method": true, "net_moment_μB_per_formula_unit": 2.15, "dimensions_of_bonding": 3, "is_polar": false, "nearest_neighbours_Å": {"Fe–S": 2.41, "Ti–S": 2.42}, "neighbours": {"Fe": "6 S (2 at 2.41 and 4 at 2.48 Å) and 2 Ti at 2.94 Å [FeS₆ octahedron]", "Ti": "6 S (3 at 2.42 and 3 at 2.49 Å) and 1 Fe at 2.94 Å [TiS₆ octahedron, angles 87 to 95°]", "S1": "1 Fe at 2.41 Å and 3 Ti at 2.42 Å", "S2": "2 Fe at 2.48 Å and 3 Ti at 2.49 Å"}, "shortest_distances_of_other_pairs_Å": {"Ti–Ti": 3.29, "Fe–Fe": 3.44}, "lowest_mixture_of_other_formulas": [{"formula": "FeTi3S6", "space_group": "R-3", "share_of_atoms": 0.952, "formation_energy_eV_per_atom": -1.397, "structure_is_from": "the Materials Project"}, {"formula": "Fe", "share_of_atoms": 0.048}], "energy_above_that_mixture_meV_per_atom": 2}, "measured": ["The measured magnetic order of its Fe atoms is antiferromagnetic, down to 4 K, by magnetisation and magnetoresistance, on a polycrystal (Baranov et al., arXiv:1205.3242, 2012).", "The measured Néel temperature of its Fe atoms is about 140 K, from the peak of the magnetisation, on a polycrystal (Baranov et al., arXiv:1205.3242, 2012).", "A real order can be non-collinear, or repeat over a longer distance than any of the few arrangements that are calculated.", "Measured: density 3.95 g/cm³ (heideite)."], "notes_on_the_results": {"notes": ["Through its 6 S, Fe shares faces with 2 Ti, edges with 2 Fe, and corners with 12 Ti. Through its 6 S, Ti shares a face with 1 Fe, edges with 6 Ti, and corners with 6 Fe.", "The formation energy is relative to ferromagnetic bcc Fe, ω-Ti (lower in r²SCAN than its usual form) and orthorhombic S₈.", "The relaxed crystal is itself among the listed phases, one from the Materials Project, and the Materials Project or the COD lists a sample in its space group."]}, "run_times": {"relaxation_and_ground_state": ["r²SCAN single point, 2 runs (7 atoms, spin-polarised): 9 s (80 k-points) and 65 s (384 k-points, light settings) on 4 vCPUs.", "r²SCAN relaxation (7 atoms, 384 k-points, spin-polarised, 6 steps): 45 s on 4 vCPUs (Intel Xeon 6975P-C).", "r²SCAN relaxation (14 atoms, 225 k-points, spin-polarised, 5 steps): 31 s on 16 vCPUs (Intel Xeon).", "r²SCAN single point, 16 runs: from 11 s (7 atoms, 432 k-points, spin-polarised, light settings) to 3.2 min (28 atoms, 108 k-points, spin-polarised, light settings) on 4 vCPUs, summing to 11 min.", "r²SCAN single point (28 atoms, 144 k-points, spin-polarised, light settings): 48 s on 16 vCPUs (Intel Xeon).", "r²SCAN single point with band energies (7 atoms, 960 k-points, bands at 483 k-points, spin-polarised): 53 s on 4 vCPUs (AMD EPYC 9R45).", "Together these used 78 vCPU-minutes."]}}